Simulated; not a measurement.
{"formula": "YCuOSe", "space_group": "P4/nmm", "property": "point defect", "of": {"defect": "Cu vacancy"}, "method": {"name": "HSE06 supercell at one k-point, with the atoms held where r²SCAN left them after a search in PBEsol, and corrected for its size", "program": "VASP 6.6.1, with our DFT code for the band gap and the permittivities, and pydefect 0.10.1 for the correction"}, "notes": ["Charges from +1 to −1 were calculated, in a supercell of 64 atoms whose images lie 11.0 Å apart. There, at one mean-value k-point, away from Γ, VASP relaxed seven defect structures with PBEsol, and then, with r²SCAN, the best at each charge that the defect held. A relaxation stops, often at its first step in the second functional, once it is predicted to gain under 4 meV more in the first or 8 meV in the second, and that gain is counted. One that runs out of steps may have up to 50 meV left. The size correction (after Kumagai and Oba) uses a static permittivity of 14 to 21 by axis.", "The remaining notes are on the crystal's structure and ground state.", "r²SCAN puts Cu's and Ag's filled d levels too high, so such a compound's gap is typically 0.6 to 1.1 eV too narrow, and can close."], "caution": "Some of these results are doubtful; see the notes after them.", "values": {"host_band_gap_eV": 2.43, "stable_charges": [0, -1], "transition_levels": [{"charges": "0/-1", "above_valence_band_eV": 0.04, "below_conduction_band_eV": 2.39, "kind": "shallow acceptor"}]}, "structure": {"origin_choice": 2, "cell": {"a": 3.872, "c": 8.737}, "sites": [["Y", "2c", 0.25, 0.25, 0.3723], ["Cu", "2a", 0.75, 0.25, 0], ["O", "2b", 0.75, 0.25, 0.5], ["Se", "2c", 0.25, 0.25, 0.8185]], "relaxed_in": "r²SCAN", "starting_structure": "a calculated one from the Materials Cloud three-dimensional crystals database, as copied in the data set Massive Atomic Diversity"}, "ground_state": {"method": "r²SCAN", "program": "our DFT code", "energy_above_hull_meV_per_atom": 13, "magnetic_order": "none"}, "notes_on_the_results": {"notes": ["VASP then ran HSE06 on two of the defect's structures and on the perfect cell, with the atoms held. Those are the states that were stable in r²SCAN or might become so, and the hybrid hasn't tested any other charge. The valence-band top is the perfect cell's highest level, moved by r²SCAN's step from its k-point to the true top, and the gap of 2.4 eV is HSE06's by our DFT code.", "As the Fermi level rises through the gap, the defect's charge goes from 0 to −1. (0/−1) is shallow: no deeper state of its hole was found, and a hydrogen-like model with a calculated band mass of 1.1 free-electron masses binds it by roughly 0.043 eV. No positive state was found to be stable in the gap.", "Counting from the valence-band top, the study from r²SCAN's energies, in the same gap, has (0/−1) shallow, about 0.043 eV from the valence-band top by a hydrogen-like model.", "At a charge of −1, its 4 nearest Se (at first 2.50 Å away) move by under 0.05 Å on average, and its 4 nearest Cu (at first 2.74 Å away) move by under 0.05 Å on average.", "In HSE06 some of the charge is in a band at a charge of 0, so that state is left out.", "These further numbers aren't settled. A state at a charge of 0 isn't counted, since some of the charge is in a band. If it is counted, then by HSE06's own states, at 0 and −1, (0/−1) lies 0.20 eV above the valence-band top. The energy of so spread a hole depends on the cell. At its one k-point, the perfect crystal's highest filled level lies 0.08 eV below the valence-band top, and the hole gains up to 0.12 eV by exchange with itself.", "A shallow level's depth isn't the hybrid's own, since the model takes its mass and permittivity from the study in r²SCAN. HSE06 often makes so wide a gap too narrow, by a few tenths of an eV or, in the widest, by over 2 eV, so levels may lie further from one edge or both than is given, and one just inside the true gap may be missed."], "on_the_method": {"known_error": "This sort of defect wasn't checked systematically, but donors' levels deeper than 0.1 eV were 0.3 eV from measured ones on average, and anion vacancies' 0.5 eV."}}, "run_times": {"this_property": ["Our DFT code, r²SCAN single point (8 atoms, 72 k-points): 7 s on 4 vCPUs (AMD EPYC).", "Our DFT code, HSE06 single point with band energies (8 atoms, 72 k-points, bands at 1 k-point): 24 s on 16 vCPUs (AMD EPYC).", "Our DFT code, r²SCAN single point with band energies (8 atoms, 128 k-points, bands at 4 k-points): 8 s on 4 vCPUs (AMD EPYC).", "Our DFT code, r²SCAN DFPT Γ-point phonons, permittivity and Born charges with their ground state (8 atoms, 100 k-points, further k-points of its own for the field's response): 24 s on 16 vCPUs (AMD EPYC).", "pydefect, finite-size charge corrections, 7 runs: 2 to 3 s each on 4 vCPUs (AMD EPYC), summing to 17 s.", "Its runs, timed or not, include those on the perfect crystal, and the semilocal search for the defect's structures."]}}